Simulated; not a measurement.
{"step": "HCOOH* → HCO* + OH*", "covered_by": "CH2CHCHCH2*, 2 in the cell, or 1.8 a nm²", "face": "Mo(110)", "about": "Part of a network of reactions for the thermal atomic layer deposition of Mo on itself. The slab was cut from the crystal at rev-vdW-DF2's lattice (a = 3.149 Å), and is 6.7 Å thick, with its lowest 50% of atoms held. In rev-vdW-DF2's tests of this slab with Cl, CO and an adatom, a finer k-mesh than the energies' moved an energy of adsorption by up to 0.03 eV (1.5%), a wider cell (where the site was the same) by 0.02 eV (0.8%), and more held layers by 0.02 eV (0.9%), where the percentages are of those energies' mean size. ", "method": "Plane-wave PAW DFT in our DFT code. rev-vdW-DF2 made the structures and vibrations, from starts that learned potentials proposed, and r²SCAN+rVV10, optB88-vdW and RPBE are single points on those structures. optB88-vdW is close kin to rev-vdW-DF2, so their agreement shows little. RPBE has no dispersion, so it binds large fragments too weakly, to the slab and to each other. A star marks what is adsorbed. Energies are electronic, with no zero-point energy unless they say so. PET-MAD ran with D3 dispersion. The slab is Mo64, with its lowest 32 atoms held, in a cell of 1.12 nm² by 22.5 Å, with a dipole correction. Its k-mesh is 2×2 shifted for structures and 3×3 for energies, which are extrapolated from a Gaussian smearing of 0.2 eV. Each energy had a search for lower electronic states. rev-vdW-DF2's also tested for a magnet, and the other methods have spin only where it found one. In a bond or a structure the slab's atoms are marked (s) and the layer's (l), and z is from the slab's highest atom under the layer alone. Atoms count as bonded within 1.22 times the sum of their covalent radii plus 0.1 Å, and hollows of different stacking aren't told apart. Wavenumbers are with the slab held still, so by the reduced mass the stretch of a bond to one of its atoms is too low, by up to about half where that atom is much the lighter. The layer is held still too, so the stretch of a heavy atom's bond to one of its light atoms can be several times too low. The layer's copies are spectators, and whatever the equation names is added to them. Every structure has that same count, which stay whole on the slab but are arranged anew, and its energy is taken against the layer alone, as its own search arranged it, which needn't be the lowest way. What is added can squeeze the spectators into the rest of a small cell, which can cost more than on a wide face at this coverage. Only a metal atom that is added, bare or in a complex, may bond to spectators, and not if one of its ligands is their like. Any other bond to one counts as another species, and so as another step. Whether such a layer would form, or last at a process's temperature, isn't tested here. Each reactant and product is at its lowest found, in a cell of its own with the whole layer.", "the_layer_alone_in_rev-vdW-DF2": {"copies_by_their_bonds": {"C to 2 Mo (×4); H to 1 Mo": 1, "C to 1 Mo; C to 2 Mo (×2); C to 3 Mo; H to 1 Mo (×2)": 1}}, "search": "The learned potential PET-MAD began 18 scans and 40 guesses with the bonds half made, tried tops in 64 further arrangements of the spectators, and refined the lowest. DFT tried 3 of its lowest paths, and a lower one may exist. Moves between sites, of the spectators too, are taken to be faster than the step.", "known_errors": ["Against 15 barriers of small molecules on Ru, Rh, Ir and NiAl, derived from measurements (three are those of functionals that match molecular beams, one of them RPBE), the mean absolute error was 0.41 eV (46% of the mean size) in rev-vdW-DF2, 0.50 (55%) in r²SCAN+rVV10, 0.35 (39%) in optB88-vdW and 0.16 (18%) in RPBE. On average rev-vdW-DF2 put the 7 from the gas 0.56 eV (77%) too low, the 5 splittings on the surface 0.29 eV (31%) too low and the 3 recombinations 0.28 eV (22%) too high. In rev-vdW-DF2, 29 differences between them of over 0.2 eV (0.87 on average) were 58% off, and 86% had the right sign. So rev-vdW-DF2 missed our pass mark (0.2 eV and 25%, with differences under 50% off and 85% right in sign). RPBE met it. Trends between faces are barely tested. No measured case had a halogen, a precursor or a large ligand, or was on Mo or a silicide.", "That check is of clean faces. Among spectators only two values were checked, water's binding among O on Ru and CO's barrier to burning among O on Rh (with 0.44 of a layer, against the measured 0.5), and the mean absolute error was 0.18 eV (20% of the mean size) in rev-vdW-DF2, 0.33 (37%) in r²SCAN+rVV10, 0.18 (21%) in optB88-vdW and 0.27 (30%) in RPBE. These are too few for a pass.", "A lower arrangement may exist. A fragment that is no step's reactant has seldom had such a start.", "Of 161 random states and tops on covered faces, a search twice as long from another seed found one lower by over 0.1 eV for 29 (18%), by 1.12 eV at most, and only a higher one for 25. It found one for 1 of the 2 that had none.", "In 14 random cases with no spin in the narrower cells, VASP's r²SCAN+rVV10 gave the saddles' heights over their two ends within 0.008 eV of this program's on average (1.0% of their mean size), and 0.04 eV at worst."], "outcome": "The top is a saddle that was converged on DFT's forces, with a negative curvature along its mode. DFT relaxations from its two sides gave the structures before and after it. Those could stop at 0.05 eV/Å, so either may be a shelf and no true minimum.", "top_above_the_reactants_eV": {"covered": {"rev-vdW-DF2": 0.19, "r²SCAN+rVV10": 0.22, "optB88-vdW": 0.17, "RPBE": 0.17, "range": "0.05 eV, 27% of their mean size (0.05 eV without RPBE)"}, "clean": {"rev-vdW-DF2": 0.25, "r²SCAN+rVV10": 0.28, "optB88-vdW": 0.22, "RPBE": 0.21}}, "top_above_the_free_molecule_eV": {"covered": {"rev-vdW-DF2": -1.44, "r²SCAN+rVV10": -1.64, "optB88-vdW": -1.53, "RPBE": -0.36, "range": "1.28 eV, 103% of their mean size (0.20 eV without RPBE)", "signs": "agree"}, "clean": {"rev-vdW-DF2": -1.44, "r²SCAN+rVV10": -1.65, "optB88-vdW": -1.5, "RPBE": -0.46}}, "top_above_the_products_eV": {"covered": {"rev-vdW-DF2": 1.69, "r²SCAN+rVV10": 1.91, "optB88-vdW": 1.64, "RPBE": 1.52, "range": "0.39 eV, 23% of their mean size (0.27 eV without RPBE)"}, "clean": {"rev-vdW-DF2": 1.75, "r²SCAN+rVV10": 1.91, "optB88-vdW": 1.72, "RPBE": 1.6}}, "reaction_energy_eV": {"covered": {"rev-vdW-DF2": -1.5, "r²SCAN+rVV10": -1.69, "optB88-vdW": -1.47, "RPBE": -1.36, "range": "0.33 eV, 22% of their mean size (0.22 eV without RPBE)", "signs": "agree"}, "clean": {"rev-vdW-DF2": -1.5, "r²SCAN+rVV10": -1.63, "optB88-vdW": -1.49, "RPBE": -1.39}}, "rise_of_the_top_from_the_clean_face_eV": {"rev-vdW-DF2": 0.0, "r²SCAN+rVV10": 0.01, "optB88-vdW": -0.03, "RPBE": 0.09, "range": "0.12 eV, of values near zero (0.04 eV without RPBE)", "signs": "too near zero to tell"}, "rates": {"about": "By transition-state theory, at kT/h over the highest in free energy of the top and the two sides, with no tunnelling, diffusion or count of equivalent paths. Where two fragments meet, a constant is per site, and is to be multiplied by both coverages. The adsorbate's atoms vibrate harmonically on a rigid slab, with imaginary modes and those under 50 cm⁻¹ raised to that, which understates the entropy of what is loosely bound. They leave out the layer's own vibrations and the entropy of its arrangements.", "°C": [200, 300, 400], "forward": {"rev-vdW-DF2_zero_point_change_to_the_top_eV": -0.06, "rev-vdW-DF2_prefactor_over_the_top_at_300_°C_per_s": "1.2e+13", "log10_rate_constant_per_s": {"rev-vdW-DF2": [11.6, 11.9, 12.2], "r²SCAN+rVV10": [11.3, 11.7, 12.0], "optB88-vdW": [11.9, 12.2, 12.4], "RPBE": [11.9, 12.1, 12.3], "range": [0.6, 0.5, 0.4], "range_without_RPBE": [0.6, 0.5, 0.4]}}, "backward": {"rev-vdW-DF2_zero_point_change_to_the_top_eV": 0.02, "rev-vdW-DF2_prefactor_over_the_top_at_300_°C_per_s": "8.5e+12", "log10_rate_constant_per_s": {"rev-vdW-DF2": [-5.3, -2.1, 0.1], "r²SCAN+rVV10": [-7.6, -4.0, -1.5], "optB88-vdW": [-4.7, -1.6, 0.5], "RPBE": [-3.5, -0.6, 1.4], "range": [4.1, 3.4, 2.9], "range_without_RPBE": [2.9, 2.4, 2.0]}}, "from_the_gas": {"about": "Of an ideal gas that is trapped at every collision, and then either leaves or takes this step, on 15 sites a nm². It assumes a free way to where the path begins, which may be a ready hole in the layer, so the real chance may be orders of magnitude lower.", "collisions_per_site_and_s_at_10_Pa": [12000.0, 11000.0, 10000.0], "log10_chance_per_collision_if_the_way_in_is_free": {"rev-vdW-DF2": [0.0, 0.0, 0.0], "r²SCAN+rVV10": [0.0, 0.0, 0.0], "optB88-vdW": [0.0, 0.0, 0.0], "RPBE": [-0.6, -1.2, -1.6], "range": [0.6, 1.2, 1.6], "range_without_RPBE": [0.0, 0.0, 0.0]}}}, "in_rev-vdW-DF2": {"apart": {"HCOOH*": "O to 2 Mo; C to 1 Mo; O to 1 Mo", "HCO*": "C to 3 Mo; O to 2 Mo", "OH*": "O to 3 Mo"}, "along_the_path": {"before": {"eV_against_the_top_on_the_structures_mesh": -0.2, "parting_C2–O4_Å": 1.49, "bonded": "O to 2 Mo; C to 1 Mo; O to 1 Mo"}, "top": {"eV_against_the_top_on_the_structures_mesh": 0.0, "parting_C2–O4_Å": 1.87, "bonded": "O to 2 Mo; C to 1 Mo; O to 1 Mo"}, "after": {"eV_against_the_top_on_the_structures_mesh": -1.29, "parting_C2–O4_Å": 3.21, "bonded": "O to 2 Mo (×2); C to 3 Mo"}}, "at_the_top": {"bonds_to_the_slab_Å": {"O1–Mo(s)": [2.21, 2.22], "C2–Mo(s)": [2.16], "O4–Mo(s)": [2.12]}, "own_bonds_Å": {"O1–C2": 1.36, "C2–H3": 1.11, "O4–H5": 0.98}, "bader_charge_e": -1.19, "bader_charges_e": {"O1": -1.14, "C2": 0.41, "H3": 0.04, "O4": -1.03, "H5": 0.53}, "work_function_eV": {"the_layer_alone": 3.87, "with_it": 3.75}, "wavenumbers_cm-1": "388i 135 149 219 346 379 425 458 599 771 985 1056 1205 2900 3556", "to_the_nearest_spectators_Å": ["H3–H(l) 2.40", "O1–H(l) 2.71"], "structure_Å": "O1 0.00 0.00 1.59; C2 1.24 0.54 1.70; H3 1.43 0.96 2.70; O4 2.35 -0.94 2.04; H5 1.75 -1.62 2.41; Mo(s) -0.81 1.18 -0.10; Mo(s) 0.16 -1.38 -0.13; Mo(s) 2.05 1.30 -0.15; Mo(s) 2.88 -1.34 0.03; H(l) 0.22 3.04 2.53; H(l) -2.23 -1.04 2.72"}}, "doubts": ["The barrier to getting through the layer from the gas has no estimate here, and may be what limits this step."], "run_times": ["a search for a fragment's layers with the learned potential PET-MAD (114 atoms): 840 s on 16 vCPUs (AMD EPYC).", "anneals by molecular dynamics, and relaxations with a learned potential, and not DFT (84 atoms): 120 s on one shared H100.", "relaxations with a learned potential, and not DFT (84 atoms): 2 s on one shared H100.", "rev-vdW-DF2 relaxation of a slab in our DFT code, 5 runs (84 atoms): 75 to 156 s each on 16 vCPUs (AMD EPYC, Intel Xeon).", "rev-vdW-DF2 single point on a slab in our DFT code, with a search for lower electronic states, 4 runs (84 to 89 atoms): 33 to 901 s each on 16 vCPUs (AMD EPYC, Intel Xeon).", "a search for a fragment's poses with the learned potential PET-MAD (69 atoms): 295 s on 16 vCPUs (AMD EPYC).", "a search for a step's saddles with the learned potential PET-MAD, 2 runs (69 to 89 atoms): 391 to 1,612 s each on 16 vCPUs (AMD EPYC).", "a search for a fragment's poses among spectators with the learned potential PET-MAD (89 atoms): 507 s on 16 vCPUs (AMD EPYC).", "rev-vdW-DF2 search for a saddle and its ends in our DFT code, with the learned potential PET-MAD choosing the steps (89 atoms): 715 s on 16 vCPUs (AMD EPYC).", "r²SCAN+rVV10 single point on a slab in our DFT code, with a search for lower electronic states, 2 runs (84 to 89 atoms): 165 to 206 s each on 16 vCPUs (AMD EPYC).", "optB88-vdW single point on a slab in our DFT code, with a search for lower electronic states, 2 runs (84 to 89 atoms): 70 to 75 s each on 16 vCPUs (AMD EPYC).", "RPBE single point on a slab in our DFT code, with a search for lower electronic states, 2 runs (84 to 89 atoms): 57 s each on 16 vCPUs (AMD EPYC).", "rev-vdW-DF2 force constants of an adsorbate by finite differences in our DFT code (89 atoms): 782 s on 16 vCPUs (Intel Xeon)."]}